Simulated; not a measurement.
{"formula": "Cr2P5O15", "space_group": "P2/c", "property": "band gap", "method": {"name": "HSE06, without phonons or spin–orbit coupling", "program": "dft", "known_error": "In our tests on 44 magnetic insulators of 3d metals, HSE06 missed the measured gap, mostly an edge of absorption, by 0.7 eV on average, and was usually too wide."}, "notes": ["The least direct gap is taken within one spin.", "HSE06 can hold up moments and open a false gap in a compound that is really a metal, as many with one d electron or a mixed valence are.", "Coordinates of k are in the reciprocal axes of the conventional cell.", "The remaining notes are on the crystal's structure and ground state.", "r²SCAN+U can choose the wrong magnetic order, or give one to a crystal that really has none."], "caution": "The crystal's structure or ground state is in some doubt; see the notes after the results.", "structure": {"cell": {"a": 5.24, "b": 8.064, "c": 13.344, "beta": 106.52}, "sites": [["Cr", "4g", 0.0767, 0.2083, 0.4694], ["P", "2e", 0, 0.4324, 0.25], ["P", "4g", 0.3522, 0.3235, 0.893], ["P", "4g", 0.5074, -0.0149, 0.8591], ["O", "2f", 0.5, 1.0934, 0.25], ["O", "4g", 0.069, 0.3421, 0.1641], ["O", "4g", 0.1548, 0.3022, 0.9523], ["O", "4g", 0.2466, 0.4454, 0.7972], ["O", "4g", 0.2015, 0.0112, 0.582], ["O", "4g", 0.3574, 0.1549, 0.8267], ["O", "4g", 0.3541, 0.1246, 0.4091], ["O", "4g", 0.3669, 0.3662, 0.5518]], "relaxed_in": "r²SCAN+U (U = 1 eV on Cr)", "starting_structure": "a calculated one from the Materials Project"}, "values": {"band_gap_eV": 0.62, "gap_type": "indirect", "valence_top_at": "Γ", "conduction_bottom_at": "zone-boundary point k = (0, 0.5, 0)", "least_direct_gap_eV": 0.66, "least_direct_gap_at": "zone-boundary point k = (0.5, 0, 0)", "sizes_of_the_largest_moments_within_atomic_spheres_μB": {"Cr": 2.81}}, "ground_state": {"method": "r²SCAN+U", "program": "dft", "energy_above_hull_meV_per_atom": 61, "band_gap_eV": 0.25, "magnetic_order": "ferromagnetic", "kind_of_order_is_decided_in_this_method": false}, "notes_on_the_results": {"notes": ["Both edges belong to the majority spin.", "The remaining notes are on the crystal's structure and ground state.", "The crystal's relaxation moved far from the starting structure.", "The magnetic order is undecided, since the lowest states are too close to rank with confidence."]}, "run_times": {"this_property": ["HSE06 single point with band energies, 3 runs (44 atoms, 16 k-points, spin-polarised): from 50 s to 54 s (both of those: bands at 7 k-points) on 32 vCPUs, summing to 2.6 min.", "PBEsol+U single point, 2 runs (44 atoms, 6 k-points, spin-polarised): 8 to 11 s each on 4 vCPUs (AMD EPYC).", "PBEsol+U search for the lowest filling of the orbitals (44 atoms, 6 k-points, spin-polarised, light settings): 90 s on 4 vCPUs (AMD EPYC).", "Together these used 89 vCPU-minutes."]}}